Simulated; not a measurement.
{"step": "(CH3)2NNH2* → N(CH3)2* + NH2*", "covered_by": "PF3*, 3 in the cell, or 3.0 a nm²", "face": "Rh(111)", "about": "Part of a network of reactions for the thermal atomic layer deposition of Rh on itself. The slab was cut from the crystal at rev-vdW-DF2's lattice (a = 3.811 Å), and is 6.6 Å thick, with its lowest 50% of atoms held. In rev-vdW-DF2's tests of this slab with Cl, CO and an adatom, a finer k-mesh than the energies' moved an energy of adsorption by up to 0.01 eV (0.6%), a wider cell (where the site was the same) by 0.04 eV (2.1%), and more held layers by 0.06 eV (3.0%), where the percentages are of those energies' mean size. The clean slab has no moment in rev-vdW-DF2, but r²SCAN+rVV10 has a magnetic state that is 3 meV an atom lower, which isn't used.", "method": "Plane-wave PAW DFT in our DFT code. rev-vdW-DF2 made the structures and vibrations, from starts that learned potentials proposed, and r²SCAN+rVV10, optB88-vdW and RPBE are single points on those structures. optB88-vdW is close kin to rev-vdW-DF2, so their agreement shows little. RPBE has no dispersion, so it binds large fragments too weakly, to the slab and to each other. A star marks what is adsorbed. Energies are electronic, with no zero-point energy unless they say so. PET-MAD ran with D3 dispersion. The slab is Rh64, with its lowest 32 atoms held, in a cell of 1.01 nm² by 22.5 Å, with a dipole correction. Its k-mesh is 2×2 shifted for structures and 3×3 shifted for energies, which are extrapolated from a Gaussian smearing of 0.2 eV. Each energy had a search for lower electronic states. rev-vdW-DF2's also tested for a magnet, and the other methods have spin only where it found one. In a bond or a structure the slab's atoms are marked (s) and the layer's (l), and z is from the slab's highest atom under the layer alone. Atoms count as bonded within 1.22 times the sum of their covalent radii plus 0.1 Å, and hollows of different stacking aren't told apart. Wavenumbers are with the slab held still, so by the reduced mass the stretch of a bond to one of its atoms is too low, by up to about half where that atom is much the lighter. The layer is held still too, so the stretch of a heavy atom's bond to one of its light atoms can be several times too low. The layer's copies are spectators, and whatever the equation names is added to them. Every structure has that same count, which stay whole on the slab but are arranged anew, and its energy is taken against the layer alone, as its own search arranged it, which needn't be the lowest way. What is added can squeeze the spectators into the rest of a small cell, which can cost more than on a wide face at this coverage. Only a metal atom that is added, bare or in a complex, may bond to spectators, and not if one of its ligands is their like. Any other bond to one counts as another species, and so as another step. Whether such a layer would form, or last at a process's temperature, isn't tested here. Each reactant and product is at its lowest found, in a cell of its own with the whole layer.", "the_layer_alone_in_rev-vdW-DF2": {"copies_by_their_bonds": {"P to 1 Rh": 3}}, "search": "The learned potential PET-MAD began 18 scans and 40 guesses with the bonds half made, tried tops in 112 further arrangements of the spectators, and refined the lowest. DFT tried 3 of its lowest paths, and a lower one may exist. Moves between sites, of the spectators too, are taken to be faster than the step.", "known_errors": ["Against 15 barriers of small molecules on Ru, Rh, Ir and NiAl, derived from measurements (three are those of functionals that match molecular beams, one of them RPBE), the mean absolute error was 0.41 eV (46% of the mean size) in rev-vdW-DF2, 0.50 (55%) in r²SCAN+rVV10, 0.35 (39%) in optB88-vdW and 0.16 (18%) in RPBE. On average rev-vdW-DF2 put the 7 from the gas 0.56 eV (77%) too low, the 5 splittings on the surface 0.29 eV (31%) too low and the 3 recombinations 0.28 eV (22%) too high. In rev-vdW-DF2, 29 differences between them of over 0.2 eV (0.87 on average) were 58% off, and 86% had the right sign. So rev-vdW-DF2 missed our pass mark (0.2 eV and 25%, with differences under 50% off and 85% right in sign). RPBE met it. Trends between faces are barely tested. No measured case had a halogen, a precursor or a large ligand, or was on Mo or a silicide.", "That check is of clean faces. Among spectators only two values were checked, water's binding among O on Ru and CO's barrier to burning among O on Rh (with 0.44 of a layer, against the measured 0.5), and the mean absolute error was 0.18 eV (20% of the mean size) in rev-vdW-DF2, 0.33 (37%) in r²SCAN+rVV10, 0.18 (21%) in optB88-vdW and 0.27 (30%) in RPBE. These are too few for a pass.", "A lower arrangement may exist. A fragment that is no step's reactant has seldom had such a start.", "Of 161 random states and tops on covered faces, a search twice as long from another seed found one lower by over 0.1 eV for 29 (18%), by 1.12 eV at most, and only a higher one for 25. It found one for 1 of the 2 that had none.", "In 14 random cases with no spin in the narrower cells, VASP's r²SCAN+rVV10 gave the saddles' heights over their two ends within 0.008 eV of this program's on average (1.0% of their mean size), and 0.04 eV at worst."], "outcome": "The top is a saddle that was converged on DFT's forces, with a negative curvature along its mode. DFT relaxations from its two sides gave the structures before and after it. Those could stop at 0.05 eV/Å, so either may be a shelf and no true minimum.", "top_above_the_reactants_eV": {"covered": {"rev-vdW-DF2": 0.71, "r²SCAN+rVV10": 0.8, "optB88-vdW": 0.68, "RPBE": 0.81, "range": "0.13 eV, 17% of their mean size (0.12 eV without RPBE)"}, "clean": {"rev-vdW-DF2": 0.38, "r²SCAN+rVV10": 0.48, "optB88-vdW": 0.33, "RPBE": 0.33}}, "top_above_the_free_molecule_eV": {"covered": {"rev-vdW-DF2": -1.32, "r²SCAN+rVV10": -1.5, "optB88-vdW": -1.44, "RPBE": 0.4, "range": "1.90 eV, 163% of their mean size (0.18 eV without RPBE)", "signs": "differ, but only by RPBE's"}, "clean": {"rev-vdW-DF2": -1.32, "r²SCAN+rVV10": -1.5, "optB88-vdW": -1.4, "RPBE": -0.03}}, "rise_of_the_top_from_the_clean_face_eV": {"rev-vdW-DF2": 0.0, "r²SCAN+rVV10": 0.0, "optB88-vdW": -0.05, "RPBE": 0.43, "range": "0.48 eV, 400% of their mean size (0.05 eV without RPBE)", "signs": "differ, but only by RPBE's"}, "rates": {"about": "By transition-state theory, at kT/h over the highest in free energy of the top and the two sides, with no tunnelling, diffusion or count of equivalent paths. Where two fragments meet, a constant is per site, and is to be multiplied by both coverages. The adsorbate's atoms vibrate harmonically on a rigid slab, with imaginary modes and those under 50 cm⁻¹ raised to that, which understates the entropy of what is loosely bound. They leave out the layer's own vibrations and the entropy of its arrangements. The products apart have no energy here, so no rise to them is counted.", "°C": [200, 300, 400], "forward": {"rev-vdW-DF2_zero_point_change_to_the_top_eV": -0.17, "rev-vdW-DF2_prefactor_over_the_top_at_300_°C_per_s": "3.4e+13", "log10_rate_constant_per_s": {"rev-vdW-DF2": [7.7, 8.8, 9.6], "r²SCAN+rVV10": [6.7, 8.0, 8.9], "optB88-vdW": [7.9, 9.0, 9.8], "RPBE": [6.6, 7.9, 8.9], "range": [1.3, 1.1, 0.9], "range_without_RPBE": [1.2, 1.0, 0.9]}}, "from_the_gas": {"about": "Of an ideal gas that is trapped at every collision, and then either leaves or takes this step, on 15 sites a nm². It assumes a free way to where the path begins, which may be a ready hole in the layer, so the real chance may be orders of magnitude lower.", "collisions_per_site_and_s_at_10_Pa": [10000.0, 9500.0, 8700.0], "log10_chance_per_collision_if_the_way_in_is_free": {"rev-vdW-DF2": [0.0, 0.0, 0.0], "r²SCAN+rVV10": [0.0, 0.0, 0.0], "optB88-vdW": [0.0, 0.0, 0.0], "RPBE": [-8.4, -7.6, -7.0], "range": [8.4, 7.6, 7.0], "range_without_RPBE": [0.0, 0.0, 0.0]}}}, "in_rev-vdW-DF2": {"apart": {"(CH3)2NNH2*": "N to 1 Rh (×2)", "NH2*": "N to 2 Rh"}, "along_the_path": {"before": {"eV_against_the_top_on_the_structures_mesh": -0.58, "parting_N5–N10_Å": 1.49, "bonded": "N to 1 Rh (×2)"}, "top": {"eV_against_the_top_on_the_structures_mesh": 0.0, "parting_N5–N10_Å": 2.48, "bonded": "N to 1 Rh (×2)"}, "after": {"eV_against_the_top_on_the_structures_mesh": -0.86, "parting_N5–N10_Å": 3.88, "bonded": "N to 1 Rh; N to 2 Rh"}}, "at_the_top": {"bonds_to_the_slab_Å": {"N5–Rh(s)": [1.95], "N10–Rh(s)": [1.94]}, "own_bonds_Å": {"C1–N5": 1.45, "N5–C6": 1.45}, "bader_charge_e": -0.05, "bader_charges_e": {"C1": 0.32, "N5": -0.81, "C6": 0.32, "N10": -0.89}, "work_function_eV": {"the_layer_alone": 5.61, "with_it": 5.05}, "wavenumbers_cm-1": "115i 98 120 138 190 196 208 266 287 301 331 461 515 557 725 901 991 1029 1052 1147 1184 1361 1374 1381 1399 1405 1420 1455 2862 2882 2939 2947 2972 2988 3356 3478", "to_the_nearest_spectators_Å": ["H8–F(l) 2.20", "H11–F(l) 2.21", "H12–F(l) 2.61"], "structure_Å": "C1 0.00 0.00 2.82; H2 0.70 0.66 2.28; H3 0.54 -0.94 3.04; H4 -0.30 0.46 3.77; N5 -1.16 -0.28 2.00; C6 -2.25 -0.89 2.74; H7 -3.18 -0.85 2.15; H8 -2.02 -1.95 2.95; H9 -2.40 -0.37 3.70; N10 -2.27 1.93 1.86; H11 -1.55 2.48 2.35; H12 -3.12 1.84 2.42; Rh(s) -1.03 -0.42 0.06; Rh(s) -2.35 1.91 -0.07; F(l) -0.75 -3.72 2.65; F(l) 0.30 3.57 2.86; F(l) -5.36 0.58 2.90"}}, "doubts": ["The barrier to getting through the layer from the gas has no estimate here, and may be what limits this step."], "run_times": ["a search for a fragment's layers with the learned potential PET-MAD (96 atoms): 1,648 s on 16 vCPUs (AMD EPYC).", "anneals by molecular dynamics, and relaxations with a learned potential, and not DFT (76 atoms): 96 s on one shared H100.", "relaxations with a learned potential, and not DFT (76 atoms): 1 s on one shared H100.", "rev-vdW-DF2 relaxation of a slab in our DFT code, 5 runs (76 atoms): 60 to 170 s each on 16 vCPUs (AMD EPYC, Intel Xeon).", "rev-vdW-DF2 single point on a slab in our DFT code, with a search for lower electronic states, 3 runs (76 to 88 atoms): 48 to 276 s each on 16 vCPUs (AMD EPYC, Intel Xeon).", "a search for a fragment's poses with the learned potential PET-MAD (76 atoms): 372 s on 16 vCPUs (AMD EPYC).", "a search for a step's saddles with the learned potential PET-MAD, 2 runs (76 to 88 atoms): 1,251 to 1,778 s each on 16 vCPUs (AMD EPYC, Intel Xeon).", "a search for a fragment's poses among spectators with the learned potential PET-MAD (88 atoms): 383 s on 16 vCPUs (AMD EPYC).", "rev-vdW-DF2 search for a saddle and its ends in our DFT code, with the learned potential PET-MAD choosing the steps (88 atoms): 1,403 s on 16 vCPUs (AMD EPYC).", "r²SCAN+rVV10 single point on a slab in our DFT code, with a search for lower electronic states, 2 runs (76 to 88 atoms): 117 to 338 s each on 16 vCPUs (AMD EPYC, Intel Xeon).", "optB88-vdW single point on a slab in our DFT code, with a search for lower electronic states, 2 runs (76 to 88 atoms): 39 to 80 s each on 16 vCPUs (AMD EPYC, Intel Xeon).", "RPBE single point on a slab in our DFT code, with a search for lower electronic states, 2 runs (76 to 88 atoms): 44 to 161 s each on 16 vCPUs (AMD EPYC, Intel Xeon).", "rev-vdW-DF2 force constants of an adsorbate by finite differences in our DFT code, 2 runs (88 atoms): 471 to 618 s each on 16 vCPUs (AMD EPYC)."]}